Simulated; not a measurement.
{"formula": "SrIr2P2", "space_group": "P3_221", "property": "thermal expansion", "method": {"name": "the quasi-harmonic approximation to first order (Grüneisen's relation), by finite displacements in r²SCAN", "program": "The DFT code for the forces and stresses, with our own scripts for the phonons and their sums", "known_error": "In our test of r²SCAN on 31 insulators without moments, mostly simple and all bonded in three dimensions, the mean coefficient near 300 K was typically 9% from the measured one, and nine in ten were within 20%, while the seven whose axes were compared, all uniaxial, were typically 1 × 10⁻⁶/K off along an axis and 4 at worst, which a crystal that expands more may exceed."}, "notes": ["The phonons are frozen waves at 2 special wavevectors, in supercells of up to 60 atoms, with the crystal pulled and pushed by up to 0.8%.", "The modes and the stiffness are kept as at 0 K, so above 300 K a real crystal's coefficient usually rises further than these do.", "The full quasi-harmonic approximation, which lets the crystal soften as it swells and here, as a simplification, takes each frequency as a straight line in the strain, tends to overshoot in insulators.", "The middle third of the modes may mix unlike ones, so its mean frequency may be that of none of them.", "The listed modes are at the volume of 0 K, and their Grüneisen parameters are for pressure from all sides. A single mode's is less sure than a group's, above all at a low frequency.", "Left out are defects, melting and other changes of phase, and any anharmonicity beyond the modes' shift with strain.", "A mean coefficient is over the directions, and at one temperature unless a range is named. The bulk moduli are Reuss's bound. Those at 0 and 300 K are the static lattice's at those temperatures' volumes, so they have only the softening that comes from swelling. The modes are grouped by frequency, and their Grüneisen parameters are weighted by heat capacity. Those, the thermal pressures and any compliances are at the volume of 0 K with zero-point motion, and the mean coefficient is the thermal pressure over three times the modulus there.", "Wavevectors q are in the reciprocal axes of the conventional cell.", "The values leave out spin–orbit coupling.", "The remaining notes are on the crystal's structure and ground state.", "The ground state's two gaps alone don't show whether spin–orbit coupling has inverted the bands.", "With spin–orbit coupling a gap in r²SCAN is usually too narrow, unless the bands are inverted, so it needn't be nearer the real one than the gap without."], "caution": "The crystal's structure or ground state is in some doubt; see the notes after the results.", "values": {"mean_linear_expansion_at_300_K_1e-6_per_K": 6.9, "expansion_by_axis_at_300_K_1e-6_per_K": {"a": 7.5, "b": 7.5, "c": 5.8}, "thermal_pressure_by_axis_at_300_K_MPa_per_K": {"a": 2.9, "b": 2.9, "c": 2.9}, "compliances_at_0_K_per_TPa": {"S11 + S12": 4.18, "S13": -1.61, "S33": 5.22}, "mean_linear_expansion_by_temperature_1e-6_per_K": {"100 K": 4.0, "200 K": 6.1, "300 K": 6.9, "400 K": 7.3, "500 K": 7.5, "700 K": 7.6, "1000 K": 7.7, "1300 K": 7.8}, "mean_linear_expansion_from_300_to_1000_K_1e-6_per_K": 7.5, "fully_quasi_harmonic_expansion_at_300_K_1e-6_per_K": 7.2, "mean_gruneisen_parameter_at_300_K": 1.47, "mean_frequency_by_third_of_the_modes_cm-1": {"lowest": 98, "middle": 177, "highest": 389}, "gruneisen_parameter_by_third_of_the_modes": {"lowest": 1.2, "middle": 1.7, "highest": 1.5}, "part_of_mean_expansion_by_third_of_the_modes_1e-6_per_K": {"lowest": 2.2, "middle": 2.8, "highest": 1.9}, "thermal_pressure_at_300_K_MPa_per_K": 2.9, "zero_point_swelling_percent_of_volume": 0.39, "volume_at_300_K_Å3_per_atom": 18.74, "density_at_300_K_g_per_cm3": 9.47, "static_bulk_modulus_GPa": 142, "bulk_modulus_at_0_K_GPa": 140, "bulk_modulus_at_300_K_GPa": 138, "heat_capacity_at_constant_pressure_at_300_K_J_per_K_mol_atoms": 22.4, "specific_heat_at_300_K_J_per_g_K": 0.21, "calculated_wavevectors": [{"at": "q = (0, 0, 1/4)", "percent_of_zone": 25.0, "modes_as_cm-1_and_gruneisen_parameter": [[31, 0.8], [33, 1.3], [58, 1.7], [81, 0.8], [87, 1.3], [104, 1.9], [106, 0.8], [112, 1.6], [113, 0.8], [114, 1.5], [116, 1.1], [120, 1.1], [122, 1.4], [124, 1.5], [128, 1.5], [129, 1.4], [131, 1.9], [135, 1.9], [136, 1.6], [143, 1.7], [144, 2.3], [145, 2.0], [151, 2.2], [157, 1.6], [157, 2.1], [168, 1.5], [179, 1.64], [285, 1.41], [288, 1.3], [299, 1.44], [309, 1.53], [313, 1.43], [321, 1.45], [337, 1.13], [345, 1.29], [354, 1.08], [355, 0.99], [364, 0.94], [368, 1.11], [433, 2.03], [442, 2.14], [454, 1.95], [473, 1.92], [476, 1.77], [502, 1.81]]}, {"at": "q = (1/2, 0, 1/4)", "percent_of_zone": 75.0, "modes_as_cm-1_and_gruneisen_parameter": [[56, 0.7], [64, 0.3], [73, 1.3], [81, 1.3], [83, 0.8], [94, 1.3], [103, 1.3], [107, 1.6], [110, 1.1], [111, 1.1], [114, 1.3], [117, 1.5], [119, 1.9], [124, 1.4], [126, 1.5], [128, 1.7], [129, 1.6], [133, 1.5], [137, 1.7], [141, 1.8], [144, 1.7], [148, 1.8], [152, 2.1], [156, 2.0], [161, 2.0], [169, 1.7], [180, 1.65], [288, 1.62], [296, 1.26], [298, 1.5], [301, 1.42], [309, 1.35], [320, 1.36], [337, 0.99], [343, 1.14], [345, 1.28], [360, 1.06], [369, 1.11], [375, 1.13], [432, 1.99], [434, 2.05], [458, 1.98], [469, 1.84], [490, 1.86], [495, 1.72]]}]}, "structure": {"cell": {"a": 6.729, "c": 7.11}, "sites": [["Sr", "3a", 0.3997, 0, "2/3"], ["Ir", "3a", 0.8707, 0, "2/3"], ["Ir", "3b", 0.4902, 0, "1/6"], ["P", "6c", 0.1232, 0.7839, 0.0422]], "relaxed_in": "r²SCAN", "starting_structure": "a calculated one from the Materials Project"}, "ground_state": {"method": "r²SCAN", "program": "dft", "energy_above_hull_meV_per_atom": 0, "magnetic_order": "none"}, "notes_on_the_results": {"notes": ["As a check, a set that samples the zone more coarsely (one special wavevector, in a supercell of 30 atoms) gives a mean coefficient of 6.9 × 10⁻⁶/K and a mean Grüneisen parameter of 1.46, both at 300 K. Along an axis the two sets' coefficients differ by up to 0.5 × 10⁻⁶/K. Both sets were chosen by the learned potentials PET-OMAD and PET-MAD, which give 8.3 and 7.5 × 10⁻⁶/K for the mean coefficient at 300 K, on structures that the potentials relaxed and DFT didn't.", "In the coarser set of wavevectors, the Grüneisen parameters of the groups of modes differ by up to 0.04, and their mean frequencies by up to 1%.", "No mode at these wavevectors has a negative Grüneisen parameter.", "In DFT the crystal has no imaginary mode at the wavevectors that were calculated for these numbers, near the volume that zero-point motion gives it. It is stable throughout the zone in the learned potentials PET-OMAD, PET-MAD and PET-OMat, on structures that the potentials relaxed and DFT didn't.", "A separate calculation of its harmonic spectrum, by frozen waves, found no imaginary mode at its own wavevectors.", "The remaining notes are on the crystal's structure and ground state.", "In r²SCAN, a gap as narrow as this crystal's is often half the real one, or less."]}, "run_times": {"this_property": ["The learned potential PET-OMAD, relaxation, and quasi-harmonic phonons in supercells (15-atom unit cell): 2.0 min on 4 vCPUs (AMD EPYC).", "The learned potential PET-MAD, relaxation, and quasi-harmonic phonons in supercells (15-atom unit cell): 2.5 min on 4 vCPUs (AMD EPYC).", "The learned potential PET-OMat, relaxation, and quasi-harmonic phonons in supercells (15-atom unit cell): 2.0 min on 4 vCPUs (AMD EPYC).", "r²SCAN single point, 22 runs (15 atoms, 180 k-points): 24 to 62 s each on 4 vCPUs (Intel Xeon), summing to 13 min.", "r²SCAN single point, 220 runs: from 34 s (30 atoms, 90 k-points) to 6.0 min (60 atoms, 54 k-points) on 16 vCPUs, summing to 9.3 h.", "Together these used 150 vCPU-hours."]}}